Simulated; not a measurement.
{"formula": "KH2PO4", "space_group": "Fdd2", "property": "electric field gradients and quadrupole couplings", "method": {"name": "r²SCAN", "program": "dft", "known_error": "In our tests on 74 crystals, 83 quadrupole couplings of various elements lay typically 10% from the measured ones, and within 25% four times in five, though small ones can be far off."}, "notes": ["The gradients are for atoms at rest. Vzz is the tensor's principal value of largest size. A coupling is the size of eQVzz/h, for the isotope's tabulated quadrupole moment Q (Stone, IAEA, INDC(NDS)-0833, 2021). A site's number counts its element's sites in the structure's order.", "Our tests had no ²H. Where water or a CH₃, NH₃ or NH₄ group turns, a measured coupling is an average, and can be far smaller.", "The remaining notes are on the crystal's structure and ground state.", "The gap in r²SCAN is typically 20 to 30% too narrow, by our tests."], "caution": "Some of these results are doubtful; see the notes after them.", "structure": {"cell": {"a": 10.597, "b": 10.522, "c": 6.948}, "sites": [["K", "8a", 0, 0, 0], ["H", "16b", 0.0351, 0.184, 0.6171], ["P", "8a", 0, 0, 0.4805], ["O", "16b", 0.034, 0.3851, 0.1184], ["O", "16b", 0.1161, 0.0343, 0.3652]], "relaxed_in": "r²SCAN", "starting_structure": "a measured one from the Crystallography Open Database"}, "values": {"sites": {"K": {"Vzz_1e21_V_per_m2": -1.02, "asymmetry": 0.84, "Vzz_axis": "along c", "isotope": "39K", "quadrupole_coupling_size_MHz": 1.48, "highest_NQR_line_MHz": 0.823}, "H": {"Vzz_1e21_V_per_m2": 1.88, "asymmetry": 0.13, "isotope": "2H", "quadrupole_coupling_size_MHz": 0.13, "highest_NQR_line_MHz": 0.102}, "P": {"Vzz_1e21_V_per_m2": -4.0, "asymmetry": 0.53}, "O1": {"Vzz_1e21_V_per_m2": 10.6, "asymmetry": 0.8, "isotope": "17O", "quadrupole_coupling_size_MHz": 6.58, "highest_NQR_line_MHz": 1.8}, "O2": {"Vzz_1e21_V_per_m2": 8.16, "asymmetry": 0.29, "isotope": "17O", "quadrupole_coupling_size_MHz": 5.05, "highest_NQR_line_MHz": 1.49}}}, "ground_state": {"method": "r²SCAN", "program": "dft", "energy_above_hull_meV_per_atom": 0, "magnetic_order": "none"}, "notes_on_the_results": {"notes": ["Where the asymmetry is near 1, Vzz's sign and axis say little."]}, "run_times": {"this_property": ["r²SCAN single point with electric field gradients (16 atoms, 6×6×6 k-mesh): 11 s on 4 vCPUs (AMD EPYC)."]}}